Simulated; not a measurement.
{"subject": "Diffusion of one Cl adatom on bare MgO(100)", "series": ["Adatoms on bare MgO(100), in which the adatom changes", "Cl adatoms on bare faces of compounds and semiconductors, in which the substrate changes"], "substrate": "The cell has Mg₄₈O₄₈ and one adatom, in 11.87 × 11.87 Å at 90°, and is 19.7 Å high. The slab was cut from the bulk crystal, with 3 planes, of which the lowest is held. Its back is bare. Its lattice constants are r²SCAN+rVV10's. The clean slab was relaxed in each semilocal method, also from one random shake, which found nothing lower by over 0.02 eV.", "method": {"r²SCAN+rVV10": "Plane-wave PAW in the DFT code, with a cutoff of 570 eV (the middle of a smooth one), 2 × 2 k-points shifted off Γ, Gaussian smearing of 0.01 eV extrapolated to zero, and a dipole correction. Spin is collinear, with a free moment. Each site and saddle is converged to 0.03 eV/Å on DFT's own forces, and each saddle's DFT curvature along its path is negative or nearly zero, unless a doubt says otherwise. Forces had an SCF tolerance of 1e-6 eV an atom, which is looser than the default. Each energy had the default, and the program's search for lower electronic states.", "rev-vdW-DF2": "Converged in the same way in the same cell, with a cutoff of 510 eV. Its points began at r²SCAN+rVV10's, and it had no search of its own for other sites or paths.", "PBEsol": "Converged in the same way in the same cell, with a cutoff of 510 eV. Its points began at r²SCAN+rVV10's, and it had no search of its own for other sites or paths.", "HSE06+D3(BJ)": "Single points on r²SCAN+rVV10's structures, at 510 eV, with the search for lower electronic states. D3 has its published weights, under which its coefficients can jump along a path, so the barriers are HSE06's without it. Only each route's highest saddle was repeated.", "search": "The learned potential PET-MAD-S v1.6.0 and then PET-OMat-S v1.0.0, corrected to this case's 19 r²SCAN+rVV10 points, proposed the structures. From 6 unlike places it found 1 site and traced 2 paths between sites. Exchange with the surface's atoms isn't covered. Every energy here is DFT's, but which sites a saddle joins, and the stability of each point in other directions, rest on that corrected potential. Routes that stop at a minimum beneath the surface weren't sought.", "left_out": "The energies have no zero-point or thermal part, and no spin–orbit coupling. The cell is neutral, and the surface has no defects but those named."}, "known_errors": ["Against 87 measured barriers on flat faces, mostly of metals, r²SCAN+rVV10's median error is 26% (0.08 eV), more often too high than too low, which misses our mark of 20%. Between cases that share an adatom or a substrate and differ by over 0.1 eV, it has the right order in 169 of 186 pairs, with a mean error of 47% of the mean difference. The measurements have errors too, and those of different laboratories sometimes differ severalfold. Only 9 of them aren't on metals (Ge(001), Si(001), TiO2(110), graphene), and there the median error is 31% (0.09 eV), or 26% in PBEsol.", "Against 26 measured adsorption energies of metal atoms, nearly all on metals, r²SCAN+rVV10's median error is 26% (0.53 eV; always guessing the measured median gives 15%), and it binds too strongly in 21. That misses our mark of 10%.", "A harder search from other starts, begun on another potential, was made for 19 random cases of this sort (4 slower ones, on the less symmetric faces above all, had not ended, and may do worse). It changed 1 of 18 barriers by over 0.03 eV (+0.12 eV), and 3 more had a value in only one of the searches. Rearranged structures are only met by chance, and it met one over 0.1 eV below the usual search's lowest in 4 of those cases. In one its lowest site was 0.1 eV (3%) lower.", "Thicker or wider slabs of this sort weren't tried with an adatom."], "meanings": "An adsorption energy is from the clean slab and the free atom, and is negative where the atom binds. A barrier for hopping is the highest saddle on the lowest route that was found from the adatom's lowest site to a copy of it, less that site's energy. A structure counts as rearranged, and not as a site, if an atom of the slab has left its place, or if the adatom lies over 2 Å below where it would touch the slab from above (by covalent radii).", "energies_eV": {"barrier for hopping, in the easiest direction": {"r²SCAN+rVV10": 0.324, "rev-vdW-DF2": 0.202, "PBEsol": 0.226, "HSE06": 0.52}, "adsorption energy": {"r²SCAN+rVV10": -1.504, "rev-vdW-DF2": -1.471, "PBEsol": -1.505, "HSE06+D3(BJ)": -1.397}}, "agreement_between_methods": ["The barrier for hopping spans 0.318 eV among these 4 methods, or 100% of their mean size.", "The adsorption energy spans 0.108 eV among these 4 methods, or 7% of their mean size.", "They agree on the sign of each energy that more than one of them gives."], "rates_per_second": {"about": "At 25, 100, 250 and 400 °C, for crossing one copy of that saddle from the site that its barrier counts from, by transition-state theory with no tunnelling or recrossing. Every method takes r²SCAN+rVV10's prefactors, which treat the adatom alone, on a held slab, as a quantum harmonic oscillator. The prefactors haven't been checked against measurements, and an error of 0.1 eV in a barrier changes a rate 49-fold at 25 °C and 5.6-fold at 400 °C.", "hopping, in the easiest direction": {"prefactor": "1.4e12, 1.4e12, 1.4e12, 1.4e12 (from vibrations of 0.9, 2.0 and 5.9 THz at the site, and 1.5 and 5.1 THz across the saddle)", "r²SCAN+rVV10": "4.8e6, 6.0e7, 1.1e9, 5.3e9", "rev-vdW-DF2": "5.5e8, 2.7e9, 1.6e10, 4.4e10", "PBEsol": "2.2e8, 1.3e9, 9.4e9, 2.9e10", "HSE06": "2.3e3, 1.3e5, 1.4e7, 1.8e8", "fastest_over_slowest": "2.4e5, 2.0e4, 1.2e3, 2.4e2"}}, "routes_in_r²SCAN+rVV10": {"barrier for hopping, in the easiest direction": "Routes of this height span the whole plane. On the corrected potential one of them has 3 moves, of 1.8, 0.8 and 0.8 Å, and advances by (-3.0, 0.0) Å."}, "sites_and_saddles_in_r²SCAN+rVV10": {"lowest site": {"nearest_neighbours_A": "1 O at 2.36, 2 Mg at 2.82", "height_over_the_clean_slab's_outermost_atom_A": 2.21, "most_displaced_atom_of_the_slab": "O, by 0.09 Å", "adatom's_Bader_charge_e": -0.51, "adatom's_Hirshfeld_moment_muB": 0.45, "cell's_moment_muB": 1.0, "highest_filled_and_lowest_empty_level_at_the_sampled_k_points_from_the_vacuum_eV": {"r²SCAN+rVV10": [-6.04, -4.67], "HSE06+D3(BJ)": [-6.71, -4.15]}, "atoms_around_the_adatom_A": "Cl 0.00 0.00 0.00; O -0.60 0.01 -2.28; Mg 0.96 -1.50 -2.18; Mg 0.96 1.51 -2.18; O 2.42 0.01 -2.24; Mg -2.07 -1.51 -2.23; Mg -2.07 1.53 -2.23; O -0.56 -2.96 -2.21; O -0.56 2.97 -2.21; O -3.52 0.01 -2.20"}, "saddle of the hop": {"energy_over_the_lowest_site_eV": 0.324, "nearest_neighbours_A": "2 Mg at 2.71", "height_over_the_clean_slab's_outermost_atom_A": 2.3, "most_displaced_atom_of_the_slab": "Mg, by 0.08 Å", "adatom's_Bader_charge_e": -0.58, "adatom's_Hirshfeld_moment_muB": 0.37, "cell's_moment_muB": 1.0, "highest_filled_and_lowest_empty_level_at_the_sampled_k_points_from_the_vacuum_eV": {"r²SCAN+rVV10": [-5.94, -5.73], "HSE06+D3(BJ)": [-6.34, -5.51]}, "adatom's_rough_share_of_the_motion_along_the_path": 0.82, "atoms_around_the_adatom_A": "Cl 0.00 0.00 0.00; Mg 0.00 1.50 -2.25; Mg 0.00 -1.50 -2.25; O -1.51 0.00 -2.36; O 1.52 0.00 -2.36; O 1.49 2.97 -2.30; O -1.49 2.97 -2.30; O -1.49 -2.97 -2.30; O 1.49 -2.97 -2.30; Mg 2.98 1.50 -2.33; Mg -2.98 1.50 -2.33; Mg -2.98 -1.50 -2.33; Mg 2.98 -1.50 -2.33"}}, "clean_surface": {"band_edges_on_a_Γ_centred_2x2_mesh_from_the_vacuum_eV": {"r²SCAN+rVV10": [-5.46, -1.36], "HSE06+D3(BJ)": [-6.11, -1.22]}, "the_same_at_the_k_points_of_the_adatom's_runs,_which_can_miss_the_edges": {"r²SCAN+rVV10": [-5.54, -1.15], "HSE06+D3(BJ)": [-6.19, -1.01]}}, "free_atom": {"moment_muB": {"r²SCAN+rVV10": 1.0, "rev-vdW-DF2": 1.0, "PBEsol": 1.0, "HSE06+D3(BJ)": 1.0}}, "run_times": ["r²SCAN+rVV10 relaxation of a clean slab (96 atoms): 101 s on 16 vCPUs (AMD EPYC).", "search for sites and paths on the learned potential PET-MAD-S v1.6.0 (97 atoms): 155 s on 8 vCPUs (AMD EPYC).", "r²SCAN+rVV10 single points that steer the search in the DFT code, 4 runs (97 atoms): 37 to 450 s each on 16 vCPUs (AMD EPYC, Intel Xeon).", "search for sites and paths on the learned potential PET-OMat-S v1.0.0, corrected to the DFT points so far, 3 runs (97 atoms): 130 to 290 s each on 8 vCPUs (AMD EPYC).", "r²SCAN+rVV10 points that settle a minimum, and its search for lower states, in the DFT code (97 atoms): 387 s on 16 vCPUs (AMD EPYC).", "r²SCAN+rVV10 points that settle a saddle, and its search for lower states, in the DFT code (97 atoms): 1,184 s on 16 vCPUs (Intel Xeon).", "r²SCAN+rVV10 single point of a clean slab, with the search for lower states, in the DFT code (96 atoms): 78 s on 16 vCPUs (AMD EPYC).", "r²SCAN+rVV10 states of a free atom in the DFT code (1 atoms): 914 s on 8 vCPUs (Intel Xeon).", "r²SCAN+rVV10 single point of a clean slab, for its band edges, in the DFT code (96 atoms): 11 s on one H200.", "r²SCAN+rVV10 single points for the adatom's vibrations in the DFT code, 2 runs (97 atoms): 482 to 535 s each on 16 vCPUs (AMD EPYC 9755).", "rev-vdW-DF2 relaxation of a clean slab, 2 runs (96 atoms): 23 to 86 s each on 16 vCPUs (AMD EPYC).", "rev-vdW-DF2 single point of a clean slab, with the search for lower states, in the DFT code (96 atoms): 56 s on 16 vCPUs (AMD EPYC).", "rev-vdW-DF2 states of a free atom in the DFT code (1 atoms): 149 s on 8 vCPUs (AMD EPYC).", "rev-vdW-DF2 points that settle a minimum, and its search for lower states, in the DFT code (97 atoms): 258 s on 16 vCPUs (AMD EPYC).", "rev-vdW-DF2 points that settle a saddle, and its search for lower states, in the DFT code (97 atoms): 844 s on 16 vCPUs (Intel Xeon).", "PBEsol relaxation of a clean slab, 2 runs (96 atoms): 11 to 59 s each on 16 vCPUs (AMD EPYC).", "PBEsol single point of a clean slab, with the search for lower states, in the DFT code (96 atoms): 64 s on 16 vCPUs (AMD EPYC).", "PBEsol states of a free atom in the DFT code (1 atoms): 95 s on 8 vCPUs (Intel Xeon).", "PBEsol points that settle a minimum, and its search for lower states, in the DFT code (97 atoms): 367 s on 16 vCPUs (Intel Xeon).", "PBEsol points that settle a saddle, and its search for lower states, in the DFT code (97 atoms): 570 s on 16 vCPUs (Intel Xeon).", "HSE06+D3(BJ) single point of a clean slab, with the search for lower states, in the DFT code (96 atoms): 37 s on one H200.", "HSE06+D3(BJ) states of a free atom in the DFT code (1 atoms): 145 s on 8 vCPUs (Intel Xeon).", "HSE06+D3(BJ) single point of a clean slab, for its band edges, in the DFT code (96 atoms): 11 s on one H200.", "HSE06+D3(BJ) single points, with the search for lower states, in the DFT code (97 atoms): 123 s on one H100."]}